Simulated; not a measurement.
{"formula": "C8H18Cu3N12O6S2", "space_group": "P-1", "property": "magnetic ground state among collinear orders", "method": {"name": "r²SCAN+rVV10", "program": "dft", "known_error": "On insulators without a U in our tests, it told rightly whether a magnet has a net moment or is an antiferromagnet in 124 of 135, missed measured ordered moments by 0.4 μB on average, and gave an order to 9 of 22 that really have none. Its competing phases and elements may have used one too. Put on one zero, their energies agreed within 0.13 meV per atom in nine of ten, but about one magnetic run in fifty ended in another state."}, "notes": ["The moments are spins alone, and a site's is that within a sphere whose radius is about 0.4 of its atom's shortest bond.", "A label such as Cu1 counts that element's sites, in the structure's order.", "r²SCAN makes azides too stable beside N₂. So an azide can seem stable though the real one would release energy by giving off N₂.", "Without a U, the gap in r²SCAN+rVV10 of a compound with moments on an open d shell can be several times too narrow."], "caution": "Some of these results are doubtful; see the notes after them.", "structure": {"cell": {"a": 8.306, "b": 8.436, "c": 9.187, "alpha": 91.64, "beta": 110.82, "gamma": 115.69}, "sites": [["Cu", "1a", 0, 0, 0], ["Cu", "2i", 0.3158, 0.3146, 0.9367], ["C", "2i", 0.031, 0.63, 0.7549], ["C", "2i", 0.0677, 0.9137, 0.3132], ["C", "2i", 0.2089, 0.959, 0.4841], ["C", "2i", 0.2834, 0.6496, 0.2322], ["O", "2i", 0.1012, 0.2195, 0.7275], ["O", "2i", 0.1118, 0.3312, 0.0418], ["O", "2i", 0.1286, 0.0127, 0.2241], ["N", "2i", 0.2527, 0.0723, 0.9806], ["N", "2i", 0.3362, 0.589, 0.6087], ["N", "2i", 0.3864, 0.5709, 0.7373], ["N", "2i", 0.3786, 0.0493, 0.0796], ["N", "2i", 0.4347, 0.5495, 0.8726], ["N", "2i", 0.4966, 0.0241, 0.1696], ["H", "2i", 0.0123, 0.4359, 0.3665], ["H", "2i", 0.1106, 0.5764, 0.8425], ["H", "2i", 0.117, 0.7756, 0.7733], ["H", "2i", 0.1852, 0.8382, 0.5318], ["H", "2i", 0.1729, 0.6756, 0.1451], ["H", "2i", 0.1867, 0.0476, 0.5553], ["H", "2i", 0.3243, 0.7129, 0.3538], ["H", "2i", 0.3586, 1.0309, 0.4942], ["H", "2i", 0.4132, 0.6954, 0.207], ["S", "2i", 0.1862, 0.4121, 0.2189]], "relaxed_in": "r²SCAN+rVV10", "starting_structure": "a measured one from the Crystallography Open Database"}, "values": {"magnetic_order": "ferromagnetic", "kind_of_order_is_decided_in_this_method": false, "net_moment_μB_per_formula_unit": 3.0, "magnetisation_T": 0.066, "site_moments_μB": {"Cu1": 0.63, "Cu2": 0.6, "O1": 0.06, "O3": 0.05, "N1": 0.06, "N2": 0.04, "N5": 0.05, "N6": 0.05}, "list_of_orders": [{"order": "spins opposed in none of the Cu1–Cu2 pairs at 3.07 Å, none of the Cu2–Cu2 pairs at 3.08 Å, all of the Cu1–Cu2 pairs at 7.11 Å and none of the Cu2–Cu2 pairs at 7.97 Å", "energy_meV_per_magnetic_atom": -0.1}, {"order": "spins opposed in none of the Cu1–Cu2 pairs at 3.07 Å, none of the Cu2–Cu2 pairs at 3.08 Å, all of the Cu1–Cu2 pairs at 7.11 Å and all of the Cu2–Cu2 pairs at 7.97 Å", "energy_meV_per_magnetic_atom": -0.1}, {"order": "spins opposed in none of the Cu1–Cu2 pairs at 3.07 Å, none of the Cu2–Cu2 pairs at 3.08 Å, none of the Cu1–Cu2 pairs at 7.11 Å and all of the Cu2–Cu2 pairs at 7.97 Å", "energy_meV_per_magnetic_atom": 0.0}, {"order": "parallel spins", "energy_meV_per_magnetic_atom": 0}, {"order": "spins opposed in all of the Cu1–Cu2 pairs at 3.07 Å, none of the Cu2–Cu2 pairs at 3.08 Å, none of the Cu1–Cu2 pairs at 7.11 Å and all of the Cu2–Cu2 pairs at 7.97 Å", "energy_meV_per_magnetic_atom": 8.6}]}, "ground_state": {"method": "r²SCAN+rVV10", "program": "dft", "energy_above_hull_meV_per_atom": 371}, "notes_on_the_results": {"notes": ["By their coarse meshes of k-points, the list's energies can be several meV off.", "Its volume ends 7% smaller than in the measured structure from which it began. The calculation leaves out thermal and zero-point expansion.", "The magnetic order is undecided, since the lowest states are too close to rank with confidence. The values are for one of them.", "This is the lowest state found from 20 collinear starts. The list's distances and energies, per Cu, are from rougher runs with fewer k-points, on the structure relaxed from parallel spins. The differences below zero are too small for those runs to tell, and weren't followed up. In the rougher runs, an opposed order at −0.1 meV per Cu has a gap in r²SCAN+rVV10 that is 0.06 eV wider than parallel spins'. The list leaves out further states, from +3.2 up."]}}